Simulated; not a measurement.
{"formula": "La2HfO5", "space_group": "Pnma", "property": "surface energy and band edges", "of": {"face": "(1 0 1)", "termination": "half a plane of O, with Hf at 0.53 Å beneath it as cut"}, "method": {"name": "r²SCAN on a slab, with HSE06 for the band edges that are marked so", "program": "dft", "known_error": "In our tests on ten faces, ionisation energies were on average 0.4 eV off in HSE06 and 0.8 in r²SCAN, and up to 1.1 and 1.7 too low (MgO), and seven faces' affinities 0.3 and 0.4 eV off on average, and up to 0.9 and 1.2; the surface energy is untested."}, "notes": ["The band edges are the crystal's own, and leave out the face's states in the gap.", "The cut leaves half of one plane on each side, and a face that ends in a whole plane can have very different values.", "The cut breaks 6.2 La–O (2.48 to 2.49 Å) and 3.1 Hf–O (1.93 Å) bonds per nm², for the two new faces together.", "The slab is bare and stoichiometric. A learned potential (PET-OMat) chose its cut and starting positions, from which r²SCAN relaxed it, with its middle held. A reconstruction may have been missed.", "The values leave out spin–orbit coupling.", "The remaining notes are on the crystal's structure and ground state.", "The gap in r²SCAN is typically 20 to 30% too narrow, by our tests."], "caution": "Some of these results are doubtful; see the notes after them.", "structure": {"cell": {"a": 11.179, "b": 3.945, "c": 11.897}, "sites": [["La", "4c", 0.1101, 0.25, 0.2212], ["La", "4c", 0.1324, 0.25, 0.5629], ["Hf", "4c", 0.179, 0.25, 0.8821], ["O", "4c", 0.0118, 0.25, 0.8403], ["O", "4c", 0.2304, 0.25, 0.046], ["O", "4c", 0.2642, 0.25, 0.3857], ["O", "4c", 0.2632, 0.25, 0.7327], ["O", "4c", 0.4966, 0.25, 0.1023]], "relaxed_in": "r²SCAN", "starting_structure": "a calculated one from the Materials Project", "slab": {"atoms": 96, "thickness_A": 24.4, "surface_cell": {"a": 3.94, "b": 16.33, "gamma": 90.0}}}, "values": {"surface_energy_J_per_m2": 0.96, "ionisation_energy_eV": 5.9, "electron_affinity_eV": 1.31, "ionisation_energy_hse06_eV": 6.56, "electron_affinity_hse06_eV": 0.99, "gap_at_face_eV": 3.38, "filled_surface_states_above_valence_top_eV": 0.86, "empty_surface_states_below_conduction_bottom_eV": 0.35, "tensile_surface_stress_averaged_over_directions_N_per_m": 1.7, "outer_atoms_move_out_from_slab_middle_A": {"O": -0.44}}, "ground_state": {"method": "r²SCAN", "program": "dft", "energy_above_hull_meV_per_atom": 30, "magnetic_order": "none"}, "notes_on_the_results": {"notes": ["Relaxing moves O atoms by up to 1.4 Å, so the values are of a face that has rearranged, and may no longer end as it was cut."]}, "run_times": {"this_property": ["The learned potential PET-OMat, first guess at the structure, which DFT may not use (32 atoms): 12 s on 4 vCPUs (AMD EPYC).", "The learned potential PET-OMat, screening and relaxations of candidate slabs, 4 runs: from 2.2 min (at most 128 atoms, 1 face) to 13 min (at most 128 atoms, 14 faces) on 16 vCPUs, summing to 24 min.", "r²SCAN relaxation in a fixed cell, 7 runs (cell with vacuum): from 24 s (64 atoms, 5 k-points, 6 steps) to 5.2 min (192 atoms, 4 k-points, 6 steps) on 16 vCPUs, summing to 12 min.", "r²SCAN relaxation in a fixed cell (64 atoms, 5 k-points, cell with vacuum, 7 steps): 93 s on 4 vCPUs (Intel Xeon 6975P-C).", "r²SCAN single point, 2 runs (cell with vacuum): 3 s (64 atoms, 12 k-points) and 5 s (128 atoms, 4 k-points) on one H100 GPU.", "r²SCAN single point, 5 runs (32 atoms): from 25 s (32 k-points) to 91 s (12 k-points, cell with vacuum) on 4 vCPUs (Intel Xeon), summing to 4.7 min.", "r²SCAN single point, 7 runs (cell with vacuum): from 22 s (64 atoms, 4 k-points) to 3.4 min (192 atoms, 4 k-points) on 16 vCPUs (Intel Xeon), summing to 11 min.", "r²SCAN single point with band energies, 4 runs (cell with vacuum): from 39 s (64 atoms, 12 k-points, bands at 21 k-points) to 5.2 min (192 atoms, 4 k-points, bands at 12 k-points) on 16 vCPUs, summing to 11 min.", "r²SCAN single point with band energies (32 atoms, 12 k-points, bands at 1 k-point): 22 s on 4 vCPUs (Intel Xeon).", "HSE06 single point with band energies (32 atoms, 12 k-points, bands at 3 k-points): 46 s on 16 vCPUs (AMD EPYC).", "HSE06 single point, 3 runs (cell with vacuum): from 78 s (32 atoms, 8 k-points) to 7.4 min (128 atoms, 2 k-points) on 16 vCPUs (Intel Xeon), summing to 12 min.", "Together these used 19 vCPU-hours and 8 s of an H100.", "These runs were for 4 cuts of its faces together."]}}